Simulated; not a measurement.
{"formula": "HgCdO2", "space_group": "C2/m", "property": "relaxed structure and formation energy", "method": {"name": "r²SCAN", "program": "dft", "known_error": "On oxides and halides in our tests, it missed measured formation enthalpies by 0.07 eV per atom and volumes by 1% on average."}, "notes": ["A learned potential took the relaxation's first steps, and DFT finished it. No distortion of lower symmetry was looked for, except any that an order of spins or orbitals brings, so the crystal may be unstable against one.", "The values with spin–orbit coupling rest on a further run, with no atom moved. All the others leave it out.", "The hull is built from a list of measured and predicted phases of these elements, in the same method. Most of those were relaxed by a learned potential and then loosely by DFT, which in a few left the potential's cell as it was.", "The formation energy is relative to solid Hg, hcp Cd and O₂ molecules.", "The gap of an oxide of Zn, Cd, In or tetravalent Sn in r²SCAN is often half the real one."], "caution": "Some of these results are doubtful; see the notes after them.", "structure": {"cell": {"a": 6.043, "b": 3.476, "c": 6.297, "beta": 101.27}, "sites": [["Hg", "2a", 0, 0, 0], ["Cd", "2d", 0, 0.5, 0.5], ["O", "4i", 0.129, 0, 0.3139]], "relaxed_in": "r²SCAN", "before_relaxation": {"source": "a calculated one from the Materials Project", "space_group": "C2/m", "cell": {"a": 6.076, "b": 3.494, "c": 6.431, "beta": 103.95}, "sites": [["Hg", "2a", 0, 0, 0], ["Cd", "2d", 0, 0.5, 0.5], ["O", "4i", 0.1205, 0, 0.3171]]}}, "values": {"formation_energy_eV_per_atom": -0.853, "energy_above_hull_meV_per_atom": 0, "cohesive_energy_eV_per_atom": 2.66, "band_gap_eV": 0.95, "gap_is_direct": false, "least_direct_gap_eV": 0.96, "density_g_per_cm3": 8.83, "volume_Å3_per_atom": 16.21, "magnetic_order": "none", "formation_energy_with_spin_orbit_eV_per_atom": -0.863, "band_gap_with_spin_orbit_eV": 0.99, "least_direct_gap_with_spin_orbit_eV": 1.01, "dimensions_of_bonding": 3, "is_polar": false, "nearest_neighbours_Å": {"Hg–O": 1.98, "Cd–O": 2.31}, "neighbours": {"Hg": "2 O at 1.98 Å (180° apart)", "Cd": "6 O (4 at 2.31 and 2 at 2.32 Å) [CdO₆ octahedron, angles 82 to 98°]", "O": "1 Hg at 1.98 Å and 3 Cd (2 at 2.31 and 1 at 2.32 Å)"}, "shortest_distances_of_other_pairs_Å": {"Hg–Hg": 3.48, "Cd–Cd": 3.48, "Hg–Cd": 3.6}, "lowest_mixture_of_other_formulas": [{"formula": "HgCd2O3", "space_group": "R-3m", "share_of_atoms": 0.75, "formation_energy_eV_per_atom": -0.981, "structure_is_from": "Alexandria"}, {"formula": "HgO", "space_group": "Pnma", "share_of_atoms": 0.25, "formation_energy_eV_per_atom": -0.403, "structure_is_from": "the Materials Project"}], "energy_above_that_mixture_meV_per_atom": -17}, "measured": ["Measured: volume 15.04 Å³/atom (diffraction)."], "notes_on_the_results": {"notes": ["Another structure of this formula, one from the Materials Project in space group R-3m, is level with the crystal, and has nearly the same volume.", "The relaxed crystal is itself among the listed phases, one from the Materials Project, and the Materials Project or the COD lists a sample in its space group.", "No moments survive from a start with parallel spins.", "The band gap is indirect, from the zone-boundary point k = (1, 0, 0) to Γ. The least direct gap lies at Γ. Here k is in the reciprocal axes of the conventional cell."]}, "run_times": {"relaxation_and_ground_state": ["r²SCAN single point, 3 runs (4 atoms): from 3 s (196 k-points) to 10 s (147 k-points, spin-polarised) on 4 vCPUs (AMD EPYC), summing to 21 s.", "r²SCAN relaxation (4 atoms, 288 k-points, 5 steps): 12 s on 4 vCPUs (AMD EPYC).", "r²SCAN single point with band energies, 2 runs (4 atoms, 324 k-points): 4 s (bands at 10 k-points) and 9 s (bands at 501 k-points) on 4 vCPUs (AMD EPYC).", "r²SCAN+SOC single point with band energies (4 atoms, 196 k-points, bands at 10 k-points): 15 s on 4 vCPUs (AMD EPYC).", "Together these used 4.1 vCPU-minutes."]}}